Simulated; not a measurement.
{"material": "A free film of monoclinic (P2₁/c) Hf0.5Zr0.5O2 with (011) faces, 8 layers of cations thick, at its crystal's own lattice, with 4 × (H2O taken up) on each face of the cell", "series": ["A free film of monoclinic (P2₁/c) Hf0.5Zr0.5O2 with (011) faces, 8 layers of cations thick, at its crystal's own lattice, with both faces ended alike. What changes is the ending.", "A free film of a compound in the phase monoclinic (P2₁/c) with (011) faces, 8 layers of cations thick, at its crystal's own lattice, with 4 × (H2O taken up) on each face of the cell. What changes is the compound.", "A free film of monoclinic (P2₁/c) Hf0.5Zr0.5O2 with (011) faces, 8 layers of cations thick, at its crystal's own lattice, with n × (H2O taken up) on each face of the cell. What changes is the number n.", "A free film of Hf0.5Zr0.5O2 with faces that come from the fluorite cube's {110}, 8 layers of cations thick, at its crystal's own lattice, with 4 × (H2O taken up) on each face of the cell. What changes is the phase and its face."], "method": "Plane-wave PAW DFT in VASP 6.6.1, with static nuclei and a 600 eV cutoff, on a neutral periodic film of Zr8Hf8O40H16 with 14 Å of vacuum and a dipole correction. It was cut from the crystal's r²SCAN+rVV10 structure (indexed on a cell of 5.107, 5.209 and 5.268 Å at 90.0°, 99.2° and 90.0°), with a face of 5.107 × 7.409 Å at 83.5°. Hf and Zr fill alternate planes, which cross the film. Energies are on a 3×1 k-mesh that is shifted off Γ. Levels are on a 2×2 one with Γ, which can miss a band's edge, and so are HSE06's energies, as differences from r²SCAN+rVV10's. One-shot HSE06 is HSE06's energy and levels on r²SCAN+rVV10's orbitals, without self-consistency. There is no vibrational energy, substrate or electrode. The learned potential PET-MAD, with an electrostatic term of ours, relaxed 1566 arrangements of a face on 1 cut of the crystal, with the inside held, and then 48 whole films. With its steps, r²SCAN+rVV10 relaxed 4 structures, and this is the lowest that keeps the phase. The others ended +0.03, +0.05 and +0.05 eV from it. No larger cell was searched, and no other phase unless the film fell into it. Every atom was free, with no symmetry. The other functionals' values are single points on that structure and on its crystal's. By our own marks, a film keeps its phase if at most a twentieth of its middle layers' bonds break, as few are new, and as vectors they lie within 0.42 Å of the crystal's on average. A bond that moves by over 1.2 Å counts as broken.", "known_errors": ["r²SCAN+rVV10's adsorption energies of water, with no vibrations, against 10 heats measured on oxides' powders: 39% off on average (our mark is 25%), and 10 are too large in size; the changes between them are 59% off (mark 50%), and 26 of 33 go the right way. This missed our marks.", "r²SCAN+rVV10's adsorption energies of water and ammonia, with no vibrations, against 6 from thermal desorption off single faces of TiO2 and MgO: 24% off on average (our mark is 25%), and 5 are too large in size; the changes between them are 40% off (mark 50%), and 6 of 6 go the right way. This met our marks.", "r²SCAN+rVV10's surface energies with water, against 7 measured on powders: 62% off on average (our mark is 25%), and 0 are too large in size; the changes between them are 92% off (mark 50%), and 13 of 17 go the right way. This missed our marks.", "The crystals' ionisation energies in HSE06, one-shot or self-consistent, against 9 from photoemission on oxides and GaN: 7% off on average (our mark is 10%), and 3 are too large in size; the changes between them are 71% off (mark 50%), and 24 of 27 go the right way. This missed our marks.", "A search with twice the effort, from another seed, found a lower form, by over 0.02 J/m², in 3 of 34 films with an ending or moved ions that keep their phase. The largest gain was 0.09 J/m², or 8% of their mean surface energy.", "The records give the forms so found, but a film with no such start may have missed as much.", "With hydrogen on the faces, the levels depend on which of several nearly tied arrangements is lowest. In 33 of our first 94 watered films with several forms, those within 0.1 eV of each other differed by over 0.5 eV in the vacuum's step, and by up to 1.9 eV, or 30% of an ionisation energy.", "In PBEsol, Quantum ESPRESSO's energies for each area differ from VASP's by 1.1% on average, in 82 of our bare films.", "On average over the 306 of our bare Hf0.5Zr0.5O2 films that had both, one-shot HSE06 differs from self-consistent HSE06 by 0.2% in the energy for each area, +0.05 eV (+0.6%) in the ionisation energy and +0.13 eV (+2.4%) in the gap."], "doubts": ["Some of these results are doubtful; see the notes after them."], "thickness_at_the_crystal's_density_nm": 1.47, "r²SCAN+rVV10_phase": "Of the 78 bonds that its middle has as cut, it has broken 0, and it has made 0 new. As vectors they lie 0.07 Å from the crystal's. The coordination there is 6.7. So it keeps its phase.", "energies": {"about": "The film's energy over that of its crystal and the gases, for the area of its two faces, so it's their mean. The cell takes up 8 H2O, as free molecules at 0 K.", "surface_energy_J_per_m2": {"r²SCAN+rVV10": -0.531, "r²SCAN": -0.532, "PBEsol": -0.595, "LDA": -1.007, "one-shot HSE06": -0.384}, "the_compound's_usual_phase": "monoclinic (P2₁/c)", "the_film's_energy_over_that_phase's_crystal_and_the_gases_meV_per_cation": {"r²SCAN+rVV10": -155.7, "r²SCAN": -155.9, "PBEsol": -174.4, "LDA": -295.3, "one-shot HSE06": -112.6}, "coverage": "10.64 × (H2O taken up) per nm²", "energy_of_the_change_from_the_bare_film_eV": {"for": "each (H2O taken up)", "r²SCAN+rVV10": -1.419, "r²SCAN": -1.289, "PBEsol": -1.263, "LDA": -1.621, "one-shot HSE06": -1.133, "methods_agree_on_the_sign": "yes"}}, "r²SCAN+rVV10_stress": {"about": "The film's stress beyond its crystal's, as the mean of its two faces. It's positive where a face would shrink, and x is along the cell's first axis.", "surface_stress_N_per_m": {"xx": 0.01, "yy": 0.24, "xy": 0.31}}, "levels_eV": {"the_top's_vacuum_over_the_bottom's": {"r²SCAN+rVV10": -0.05, "r²SCAN": -0.05, "PBEsol": -0.05, "LDA": -0.06}, "about_the_edges": "Against the vacuum beside each face. The film's own edges are its last filled and first empty levels, wherever in the film they lie. The crystal's edges are those of the bulk, placed by the mean potential at the middle layers' cations, so they leave out surface states and confinement.", "the_film's_own_edges": {"r²SCAN+rVV10": {"top": {"ionisation_energy": 5.28, "electron_affinity": 0.94}, "bottom": {"ionisation_energy": 5.34, "electron_affinity": 0.99}, "gap": 4.34}, "one-shot HSE06": {"top": {"ionisation_energy": 6.02, "electron_affinity": 0.56}, "bottom": {"ionisation_energy": 6.07, "electron_affinity": 0.62}, "gap": 5.45}}, "the_crystal's_edges": {"r²SCAN+rVV10": {"top": {"ionisation_energy": 5.26, "electron_affinity": 0.99}, "bottom": {"ionisation_energy": 5.31, "electron_affinity": 1.04}, "gap": 4.27}, "one-shot HSE06": {"top": {"ionisation_energy": 5.99, "electron_affinity": 0.54}, "bottom": {"ionisation_energy": 6.04, "electron_affinity": 0.6}, "gap": 5.45}}, "change_in_the_crystal's_ionisation_energy_from_the_bare_film_as_the_faces'_mean": {"r²SCAN+rVV10": -1.03, "one-shot HSE06": -1.03, "methods_agree_on_the_sign": "yes"}}, "r²SCAN+rVV10_structure": {"about": "Coordinations are Hoppe's effective ones, with their weighted bond lengths. An anion's charge is Bader's, with its hydrogens'. A face's anions are those down to 1.2 Å under its outer layer of cations.", "space_group_within_0.05_A": "P1", "its_cut_leaves_two_like_faces": true, "the_crystal": {"coordination": 6.7, "bond_A": 2.134, "bader_charge_e": 2.66, "anions": ["4 O on 3 cations at 2.09 Å, -1.31 e", "4 O on 4 cations at 2.20 Å, -1.36 e"]}, "layers_of_cations_from_the_top": {"coordination": [6.7, 6.7, 6.7, 6.7, 6.7, 6.7, 6.7, 6.6], "bond_A": [2.135, 2.13, 2.134, 2.131, 2.131, 2.134, 2.131, 2.135], "bader_charge_e": [2.69, 2.67, 2.66, 2.66, 2.66, 2.66, 2.67, 2.69]}, "spacings_between_them_A": [1.578, 2.122, 1.565, 2.135, 1.564, 2.125, 1.582], "their_changes_from_the_crystal's_percent": [2.6, -0.9, 1.8, -0.4, 1.7, -0.8, 2.9], "each_face's_anions_and_any_foreign_ones_inside": {"top": ["3 O on 3 cations at 2.09 Å, -1.31 e", "2 OH on 1 cation at 2.10 Å, -0.69 e", "1 OH on 2 cations at 2.12 Å, -0.68 e", "1 OH on 3 cations at 2.27 Å, -0.70 e", "1 OH2 on 0 cations, -0.03 e", "1 OH2 on 1 cation at 2.30 Å, -0.01 e"], "bottom": ["3 O on 3 cations at 2.09 Å, -1.31 e", "2 OH on 1 cation at 2.11 Å, -0.69 e", "1 OH on 2 cations at 2.12 Å, -0.68 e", "1 OH on 3 cations at 2.26 Å, -0.69 e", "1 OH2 on 0 cations, -0.03 e", "1 OH2 on 1 cation at 2.32 Å, -0.01 e"]}, "cell_A": [[5.107, 0.0, 0.0], [0.842, 7.361, 0.0], [0.0, 0.0, 34.3]], "fractional_positions": {"H": "0.0369 0.4843 0.7957; 0.8486 0.4404 0.7600; 0.4124 0.9911 0.7578; 0.4701 0.4104 0.7547; 0.8789 0.7345 0.7533; 0.0438 0.8904 0.7408; 0.1575 0.5172 0.7209; 0.0180 0.1091 0.7116; 0.9102 0.3984 0.2881; 0.7651 0.9967 0.2781; 0.8849 0.6161 0.2574; 0.4490 0.1013 0.2456; 0.0455 0.7753 0.2454; 0.5181 0.5124 0.2410; 0.0734 0.0730 0.2401; 0.8843 0.0337 0.2043", "O": "0.0008 0.5129 0.7688; 0.8574 0.8587 0.7429; 0.6284 0.3566 0.7420; 0.3305 0.9532 0.7343; 0.2314 0.4977 0.6951; 0.8827 0.1178 0.6915; 0.7480 0.6387 0.6825; 0.4245 0.1533 0.6635; 0.2736 0.8373 0.6600; 0.9106 0.3598 0.6353; 0.8164 0.8886 0.6315; 0.4240 0.4857 0.6270; 0.3291 0.0074 0.5873; 0.9483 0.6208 0.5844; 0.8542 0.1436 0.5783; 0.4917 0.6623 0.5556; 0.3568 0.3396 0.5520; 0.9959 0.8658 0.5280; 0.8933 0.3864 0.5241; 0.5185 0.9963 0.5182; 0.4051 0.5119 0.4804; 0.0352 0.1230 0.4762; 0.9315 0.6475 0.4713; 0.5767 0.1668 0.4472; 0.4411 0.8440 0.4437; 0.0727 0.3699 0.4210; 0.9801 0.8882 0.4158; 0.5943 0.5010 0.4113; 0.5011 0.0232 0.3719; 0.1118 0.6207 0.3686; 0.0165 0.1535 0.3640; 0.6589 0.6693 0.3389; 0.5067 0.3544 0.3360; 0.1809 0.8733 0.3167; 0.0436 0.3902 0.3086; 0.6897 0.0115 0.3039; 0.6019 0.5514 0.2642; 0.2928 0.1576 0.2584; 0.0701 0.6505 0.2554; 0.9237 0.9996 0.2308", "Hf": "0.5976 0.9068 0.6884; 0.0676 0.6280 0.6437; 0.6745 0.4184 0.5815; 0.1598 0.1295 0.5350; 0.7613 0.9226 0.4727; 0.2380 0.6327 0.4280; 0.8328 0.4248 0.3664; 0.3180 0.1342 0.3195", "Zr": "0.6100 0.3781 0.6803; 0.0965 0.0865 0.6331; 0.6897 0.8777 0.5715; 0.1676 0.5877 0.5268; 0.7678 0.3807 0.4646; 0.2544 0.0918 0.4181; 0.8608 0.8821 0.3558; 0.3327 0.6030 0.3105"}}, "notes_on_the_results": {"doubts": ["Some of its molecules are on no cation, and can turn at little cost, so its levels and the vacuum's step are those of just one of many nearly tied arrangements."]}, "run_times": ["a crystal's r²SCAN+rVV10 relaxation in VASP, with steps from PET-MAD (12 atoms): 255 s on 16 vCPUs (AMD EPYC).", "a search of the faces with the learned potential PET-MAD, 5 runs (48 to 72 atoms): 185 to 1,578 s each on 16 vCPUs (AMD EPYC, Intel Xeon).", "a film's r²SCAN+rVV10 relaxation in VASP, with steps from PET-MAD (48 atoms): 394 s on 16 vCPUs (AMD EPYC).", "a film's r²SCAN+rVV10 relaxation in VASP, with steps from PET-MAD, 4 runs (72 atoms): 651 to 892 s each on 32 vCPUs (AMD EPYC, Intel Xeon).", "relaxations with the learned potential PET-MAD, 3 runs (48 to 72 atoms): 29 to 55 s each on 8 vCPUs (AMD EPYC, Intel Xeon).", "a film's single points in VASP, in r²SCAN+rVV10, r²SCAN, PBEsol and the LDA, with Bader's charges by critic2 (72 atoms): 729 s on 32 vCPUs (Intel Xeon).", "a film's one-shot HSE06 single point in VASP, after one in r²SCAN+rVV10, 2 runs (48 to 72 atoms): 749 to 1,386 s each on 16 vCPUs (AMD EPYC, Intel Xeon).", "a crystal's single points in VASP, in r²SCAN+rVV10, r²SCAN, PBEsol and the LDA, with Bader's charges by critic2 (12 atoms): 194 s on 8 vCPUs (Intel Xeon).", "a crystal's one-shot HSE06 single point in VASP, after one in r²SCAN+rVV10, 2 runs (12 atoms): 210 to 284 s each on 8 vCPUs (AMD EPYC).", "a crystal's single points in VASP, in r²SCAN+rVV10, r²SCAN, PBEsol and the LDA, with Bader's charges by critic2 (12 atoms): 322 s on 16 vCPUs (AMD EPYC).", "a film's single points in VASP, in r²SCAN+rVV10, r²SCAN, PBEsol and the LDA, with Bader's charges by critic2 (48 atoms): 848 s on 16 vCPUs (AMD EPYC).", "a film's HSE06 single point in VASP, after one in r²SCAN+rVV10 (48 atoms): 6,863 s on 32 vCPUs (AMD EPYC).", "a crystal's HSE06 single point in VASP, after one in r²SCAN+rVV10 (12 atoms): 754 s on 32 vCPUs (Intel Xeon).", "a molecule's r²SCAN+rVV10 relaxation in VASP, and its single points in the other functionals (3 atoms): 457 s on 16 vCPUs (AMD EPYC)."]}